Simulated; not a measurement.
{"formula": "Sc2CuAg", "space_group": "P4/mmm", "property": "plasma frequency and Fermi velocity", "method": {"name": "r²SCAN", "program": "The DFT code and BoltzTraP2 26.3.1", "known_error": "In our tests on 28 metals, its plasma frequencies missed the measured ones by 13% in the median and were mostly too high, most of all in the magnets Fe and FeSn, at 1.7 and 2.6 times the measured."}, "notes": ["BoltzTraP2 interpolated the bands from 252 irreducible k-points. The sums over the Fermi surface are at 300 K, without spin–orbit coupling. The plasma frequency is Drude's, unscreened. All electrons are taken to have one mean free path λ, which isn't calculated. Correlations that make electrons heavier are left out."], "caution": "The crystal's structure or ground state is in some doubt; see the notes after the results.", "structure": {"cell": {"a": 4.71, "c": 3.34}, "sites": [["Sc", "2e", 0, 0.5, 0.5], ["Cu", "1a", 0, 0, 0], ["Ag", "1c", 0.5, 0.5, 0]], "relaxed_in": "r²SCAN", "starting_structure": "a calculated one from the Alexandria database"}, "values": {"plasma_frequency_eV": 5.27, "rms_fermi_velocity_1e5_m_per_s": 5.44, "resistivity_times_mean_free_path_1e-16_ohm_m2": 10.1, "lowest_plasma_frequency_eV": 5.26, "highest_plasma_frequency_eV": 5.29, "resistivity_times_mean_free_path_along_best_axis_1e-16_ohm_m2": 9.57, "resistivity_times_mean_free_path_along_worst_axis_1e-16_ohm_m2": 10.3}, "ground_state": {"method": "r²SCAN", "program": "dft", "energy_above_hull_meV_per_atom": 27, "magnetic_order": "none"}, "notes_on_the_results": {"notes": ["The plasma frequency is 5.26 eV in the ab plane and 5.29 along c, with a root mean square of 5.27. On their own k-mesh, these sums have 0.67 states per eV and atom at the Fermi level.", "The resistivity times λ is 10.3 × 10⁻¹⁶ Ω m² in the ab plane and 9.57 along c, with a harmonic mean of 10.1.", "The remaining notes are on the crystal's structure and ground state.", "Another structure of this formula, one from Alexandria in space group P4/mmm too but with its atoms arranged differently, lies 26 meV per atom below the crystal."]}, "run_times": {"this_property": ["r²SCAN single point with band energies, 3 runs (4 atoms, 588 k-points): from 12 s (bands at 110 k-points) to 22 s (bands at 320 k-points) on 4 vCPUs (Intel Xeon), summing to 48 s.", "BoltzTraP2, band interpolation and Boltzmann transport, 2 runs (4 atoms, 4 bands): 7 s (110 irreducible k-points) and 7 s (252 irreducible k-points) on 4 vCPUs (AMD EPYC).", "Together these used 4.1 vCPU-minutes."]}}